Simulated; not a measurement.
{"formula": "Gd6FeBi2", "space_group": "P-62m", "property": "plasma frequency and Fermi velocity", "method": {"name": "r²SCAN+rVV10", "program": "The DFT code and BoltzTraP2 26.3.1", "known_error": "In our tests on 28 metals, its plasma frequencies missed the measured ones by 13% in the median and were mostly too high, most of all in the magnets Fe and FeSn, at 1.7 and 2.6 times the measured."}, "notes": ["BoltzTraP2 interpolated the bands from 90 irreducible k-points. The sums over the Fermi surface are at 300 K, without spin–orbit coupling. The plasma frequency is Drude's, unscreened. All electrons are taken to have one mean free path λ, which isn't calculated. Correlations that make electrons heavier are left out.", "These are the figures of the magnetic order that is given, and can change much with that order.", "The remaining notes are on the crystal's structure and ground state.", "r²SCAN+rVV10 can give a metal moments that are too large, or that the real one lacks, and can choose the wrong order."], "structure": {"cell": {"a": 8.365, "c": 4.242}, "sites": [["Gd", "3f", 0.4112, 0, 0], ["Gd", "3g", 0.7647, 0, 0.5], ["Fe", "1a", 0, 0, 0], ["Bi", "2d", "1/3", "2/3", 0.5]], "relaxed_in": "r²SCAN+rVV10", "starting_structure": "a measured one from the Crystallography Open Database"}, "values": {"plasma_frequency_eV": 1.56, "rms_fermi_velocity_1e5_m_per_s": 2.05, "resistivity_times_mean_free_path_1e-16_ohm_m2": 47.7, "lowest_plasma_frequency_eV": 1.35, "highest_plasma_frequency_eV": 1.91, "resistivity_times_mean_free_path_along_best_axis_1e-16_ohm_m2": 32.2, "resistivity_times_mean_free_path_along_worst_axis_1e-16_ohm_m2": 62.8, "spin_polarisation_of_current_percent": 82}, "ground_state": {"method": "r²SCAN+rVV10", "program": "dft", "energy_above_hull_meV_per_atom": 0, "magnetic_order": "ferrimagnetic"}, "notes_on_the_results": {"notes": ["The plasma frequency is 1.35 eV in the ab plane and 1.91 along c, with a root mean square of 1.56.", "The resistivity times λ is 62.8 × 10⁻¹⁶ Ω m² in the ab plane and 32.2 along c, with a harmonic mean of 47.7.", "The mean plasma frequency is 1.49 eV for the majority spin and 0.47 eV for the minority spin, which add in squares. In these sums the two spins have 0.46 and 0.17 states per eV and atom, with root-mean-square velocities of 2.30 and 1.17 × 10⁵ m/s. With one relaxation time, the current's spin polarisation is 82%, in favour of the majority spin."]}, "run_times": {"this_property": ["r²SCAN+rVV10 single point with band energies, 3 runs (9 atoms, 432 k-points, spin-polarised): from 37 s (bands at 42 k-points) to 90 s (bands at 320 k-points) on 16 vCPUs (AMD EPYC), summing to 3.0 min.", "BoltzTraP2, band interpolation and Boltzmann transport, 2 runs (9 atoms, 9 bands): 4 s (42 irreducible k-points) and 4 s (90 irreducible k-points) on 4 vCPUs (AMD EPYC).", "Together these used 49 vCPU-minutes."]}}